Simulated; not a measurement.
{"material": "amorphous Al₃O₃N", "defect": "interstitial Na", "method": "These results are calculated by density functional theory, in the hybrid HSE06 unless a key names another functional. The film is modelled by 6 periodic cells, with no surface, which were chosen from 12 for a low energy and a wide gap. First the learned potential PET-MAD-S 1.6 quenched them from the melt at about 60 K/ps, with springs to keep hot anions from pairing. r²SCAN then aged each by keeping whichever of over 100 local disturbances lowered it, and r²SCAN+rVV10 relaxed it to zero stress. Plain r²SCAN then relaxed its atoms once more. Each site is a random hollow of a cell. The film only relaxes about the defect, and isn't melted or annealed with it, so an impurity that was there during growth may be bonded otherwise. The search can move the defect by a bond or more, and to another place at each charge. Our plane-wave PAW DFT code relaxed each charge at fixed volume and spin, first in r²SCAN (500 eV) from distorted starts and from the neighbouring charges' structures, and then in HSE06 (450 eV) from the best of those, at the k-point (¼, ¼, ¼), with Γ too for the band edges. Spin–orbit coupling and zero-point motion are left out. Charged cells have Kumagai and Oba's correction, and vertical levels that of Gake et al., both in our own code, with the film's dielectric constants from perturbation theory in r²SCAN, at Γ in one to three of its cells.", "known_error": "In our tests, mostly on vacancies, H and main-group guests in oxides and nitrides, a site's thermodynamic level in HSE06 moved by 0.05 eV in VASP at the same structures (root mean square), by 0.2 in a cell four times as large, and by 0.2 with 60% more starts, which moved a mean of six sites by 0.1. Most hardly moved, and a few by 1 eV or more. Those starts moved HSE06's vertical levels by 0.4 eV, and formation energies in both HSE06 and r²SCAN by 0.2, apart from two sites in Si₃N₄. Where we compared them, HSE06's gaps of such cells lay from about 1.5 eV under measured ones (SiO₂ and AlN) to about 1 over (Nb₂O₅), so whether a level near an edge is in a real film's gap isn't settled.", "check_against_measurements": "We found no measured level of an identified defect in an amorphous nitride. In HSE06, eleven vertical levels in amorphous oxides were 0.9 eV from measured absorption, photoemission and detrapping energies (root mean square), which misses our bar of 0.6, though an absorption also has the attraction that these leave out. The error in a change was 1.2 eV, against 2.1 for predicting none. HSE06's thermodynamic levels in two silicate glasses failed against redox potentials in melts: under 80% of pairs were in order, and changes were worse than predicting none. A melt compensates each charge and these cells don't, and the errors follow the defect's charge, by about 1 eV for each unit.", "definitions": "A level is the Fermi level at which two relaxed charges are equal in energy, whatever barrier lies between them. A vertical level keeps the atoms of its first charge, and has no attraction between electron and hole. Each method's edges are its own highest filled and lowest empty levels of the same cell with nothing added. They can be tail states, and they and the film's own traps can lie on the miscoordinated atoms that a fast quench leaves. U is the level at which a charge gains an electron less that at which it loses one. It is given only at sites where every carrier is on or beside the defect, and the spin on the Na changes in both steps with no bond between anions made or broken, so its mean needn't be the difference of the mean levels. A carrier counts as spread if under about half of it lies in a sphere of 15 atoms' volume. So small a cell can't hold a shallow, hydrogen-like state. A state with no unpaired electron is spin-restricted. Each method has its own state of each charge, which is the lowest that it found, except that one with a spread carrier has to be 0.7 eV lower to count, and one with a carrier trapped elsewhere 0.5 eV. Charges that weren't tried can be lower, as the film itself can trap further carriers. A bond is any contact within 0.45 Å of the covalent radii's sum that no third atom bridges at over 80°. Formation energies have the Fermi level at the method's own valence edge, and exchange atoms with bcc Na. They leave out what the glass itself gained, where undoing the defect shows a gain. If the Na held all the change, its formal valence would be the charge. An atom's spin or share is that in its Voronoi cell.", "charges_tried": ["+1", "0"], "site": "4 of 6", "place_angstrom": [4.1, 5.71, 0.3], "the_host_cells_atoms_by_number_of_bonds_in_r2scan": {"Al": {"4": 29, "5": 16, "6": 3}, "N": {"4": 16}, "O": {"2": 1, "3": 42, "4": 5}}, "structure_before_relaxing_made_from_the_r2scan_host": {"lattice_angstrom": [[10.867, 0.032, 0.323], [0.03, 10.801, -0.168], [0.323, -0.176, 10.201]], "positions_angstrom": {"Al1": [8.42, 8.91, 3.01], "Al2": [0.63, 2.0, 0.18], "Al3": [10.52, 3.15, 3.04], "Al4": [3.74, 2.81, 6.39], "Al5": [0.48, 2.15, 5.44], "Al6": [8.41, 2.18, 0.56], "Al7": [3.02, 9.29, 7.43], "Al8": [0.79, 8.42, 1.9], "Al9": [9.64, 0.37, 3.91], "Al10": [4.62, 0.62, 4.37], "Al11": [5.89, 6.24, 8.7], "Al12": [7.12, 0.66, 9.19], "Al13": [9.98, 8.2, 4.77], "Al14": [3.56, 6.54, 3.0], "Al15": [8.2, 8.59, 8.22], "Al16": [5.69, 3.24, 8.76], "Al17": [5.46, 9.63, 2.67], "Al18": [10.38, 7.27, 10.14], "Al19": [1.35, 10.23, -0.14], "Al20": [2.68, 3.59, 2.05], "Al21": [4.5, 5.79, 6.05], "Al22": [10.77, 0.24, 8.13], "Al23": [1.92, 7.55, 5.52], "Al24": [1.2, 6.35, 7.61], "Al25": [5.73, 9.75, 7.4], "Al26": [9.29, 10.25, 0.43], "Al27": [5.04, 4.09, 3.75], "Al28": [6.62, 2.37, 5.86], "Al29": [2.7, 4.02, 9.02], "Al30": [7.94, 3.29, 3.18], "Al31": [1.66, 10.26, 5.07], "Al32": [8.18, 10.51, 6.19], "Al33": [10.55, 4.17, 10.3], "Al34": [7.48, 7.21, 5.86], "Al35": [1.64, 0.78, 2.92], "Al36": [6.42, 7.04, 2.78], "Al37": [2.02, 4.36, 4.89], "Al38": [6.06, 8.9, 0.35], "Al39": [4.64, 8.32, 5.11], "Al40": [8.88, 5.59, 8.17], "Al41": [1.63, 6.01, 0.58], "Al42": [3.98, 1.18, 9.07], "Al43": [7.18, 4.75, 0.64], "Al44": [5.55, 2.03, 1.54], "Al45": [8.78, 2.62, 7.37], "Al46": [3.51, 8.38, 0.39], "Al47": [9.34, 6.14, 2.41], "Al48": [10.34, 5.14, 5.7], "N49": [0.23, 3.69, 4.44], "N50": [5.63, 1.62, 9.89], "N51": [10.05, 7.76, 2.96], "N52": [3.91, 2.9, 8.22], "N53": [7.1, 3.12, 1.54], "N54": [10.97, 0.22, 9.98], "N55": [10.61, 5.93, 0.98], "N56": [6.92, 8.76, 1.93], "N57": [2.43, 7.35, 1.59], "N58": [1.17, 5.76, 5.88], "N59": [7.54, 6.77, 7.94], "N60": [4.01, 4.24, 5.27], "N61": [8.91, 9.77, 4.66], "N62": [9.94, 2.92, 1.15], "N63": [0.44, 0.64, 4.34], "N64": [1.34, 2.36, 2.03], "O65": [7.81, 0.49, 0.48], "O66": [2.09, 2.67, 5.9], "O67": [2.11, 5.72, 8.95], "O68": [8.9, 4.61, 9.66], "O69": [4.2, 10.71, 7.72], "O70": [7.63, 6.11, 1.67], "O71": [6.78, 3.27, 7.34], "O72": [4.57, 9.62, 1.08], "O73": [3.02, 9.17, 5.45], "O74": [9.3, 10.03, 7.61], "O75": [10.4, 6.51, 8.54], "O76": [9.11, 2.01, 3.49], "O77": [2.49, 4.97, 3.18], "O78": [5.52, 0.72, 2.81], "O79": [7.65, 7.43, 4.01], "O80": [5.82, 6.76, 5.47], "O81": [5.45, 9.88, 4.54], "O82": [2.95, 9.04, 9.32], "O83": [6.18, 4.7, 9.68], "O84": [9.08, 8.48, 9.84], "O85": [1.08, 3.29, 9.18], "O86": [6.74, 9.51, 9.01], "O87": [9.31, 4.34, 6.97], "O88": [0.32, 8.61, 0.16], "O89": [7.3, 8.9, 6.58], "O90": [1.45, 10.5, 6.86], "O91": [1.86, 7.89, 7.26], "O92": [5.19, 5.62, 2.85], "O93": [9.16, 4.6, 3.26], "O94": [9.42, 10.27, 2.18], "O95": [5.35, 7.35, 9.99], "O96": [3.42, 6.83, 4.88], "O97": [2.98, 11.21, 3.88], "O98": [8.21, 1.59, 5.94], "O99": [1.47, 10.12, 1.73], "O100": [6.74, 0.4, 7.42], "O101": [2.67, 4.52, 0.56], "O102": [4.75, 7.98, 3.2], "O103": [4.67, 8.42, 7.0], "O104": [4.6, 5.6, 7.75], "O105": [4.98, 1.72, 5.66], "O106": [6.62, 3.4, 4.35], "O107": [4.33, 3.03, 2.46], "O108": [2.53, 0.9, 10.01], "O109": [0.8, 8.6, 4.63], "O110": [8.37, 2.02, 8.99], "O111": [9.38, 6.77, 5.74], "O112": [10.42, 1.8, 7.26], "Na113": [4.1, 5.71, 0.3]}}, "gap_in_hse06_ev": 4.61, "gap_in_r2scan_ev": 3.72, "levels": [{"charges": "+1/0", "above_valence_edge_in_hse06_ev": 4.27, "below_conduction_edge_in_hse06_ev": 0.33, "above_valence_edge_in_r2scan_ev": 3.51, "notes_on_hse06": ["Here a carrier lies mainly on the film's atoms beyond the defect's first neighbours at charge 0, in a trap that the film has anyway or that the defect made."]}], "states_in_hse06": [{"charge": "+1", "unpaired_electrons": 0, "lowest_of_the_charges_tried_at_fermi_levels": "below 4.27 eV", "formation_energy_in_r2scan_ev": -2.0, "correction_included_in_hse06_ev": 0.3, "bonds_of_the_added_Na": "O at 2.04, O at 2.19, O at 2.21, O at 2.36, N at 2.74 Å", "other_minima": [{"uncorrected_energy_over_this_in_hse06_ev": 0.27, "unpaired_electrons": 0}], "unpaired_electrons_tried_in_either_method": [0], "starts": {"HSE06": 2, "r²SCAN": 8}, "largest_force_ev_per_angstrom": 0.012, "relaxed_positions_of_atoms_that_moved_over_0.15_angstrom": {"Al11": [5.65, 6.94, 8.16], "N59": [7.53, 6.89, 7.83], "O73": [3.11, 9.15, 5.59], "O83": [6.22, 4.55, 9.74], "O95": [5.29, 7.46, 9.88], "O103": [4.8, 8.35, 7.24], "Na113": [4.43, 5.69, 0.57]}}, {"charge": "0", "unpaired_electrons": 1, "carriers": "some trapped elsewhere in the film", "lowest_of_the_charges_tried_at_fermi_levels": "above 4.27 eV", "formation_energy_in_r2scan_ev": 1.51, "bonds_of_the_added_Na": "O at 2.14, O at 2.17, O at 2.18, O at 2.35, N at 2.64, O at 2.76 Å", "atoms_with_most_spin": [{"atom": "Al23", "spin": 0.21, "from_the_added_atom_angstrom": 5.6, "bonds": "O at 1.80, O at 1.84, O at 1.85, N at 1.95, O at 1.99 Å"}, {"atom": "Al8", "spin": 0.21, "from_the_added_atom_angstrom": 4.7, "bonds": "O at 1.86, O at 1.87, N at 1.95, N at 2.06 Å"}, {"atom": "Al14", "spin": 0.14, "from_the_added_atom_angstrom": 2.8, "bonds": "O at 1.89, O at 1.92, O at 1.93, O at 1.96, N at 1.98 Å"}], "other_minima": [{"uncorrected_energy_over_this_in_hse06_ev": 0.14, "unpaired_electrons": 1}, {"uncorrected_energy_over_this_in_hse06_ev": 0.23, "unpaired_electrons": 1}], "unpaired_electrons_tried_in_either_method": [1], "starts": {"HSE06": 3, "r²SCAN": 24}, "largest_force_ev_per_angstrom": 0.028, "relaxed_positions_of_atoms_that_moved_over_0.15_angstrom": {"Al8": [0.88, 8.33, 2.0], "Al10": [4.71, 0.86, 4.24], "Al13": [9.75, 8.11, 4.82], "Al14": [3.4, 6.64, 3.1], "Al23": [1.81, 7.51, 5.33], "Al31": [1.19, 10.08, 5.3], "Al39": [4.32, 8.63, 4.92], "N57": [2.54, 7.24, 1.43], "O66": [2.06, 2.73, 6.06], "O73": [2.69, 9.26, 5.02], "O78": [5.64, 0.8, 2.7], "O79": [7.59, 7.57, 4.09], "O80": [6.1, 6.13, 5.49], "O81": [5.31, 10.05, 4.43], "O90": [1.42, 10.43, 7.04], "O91": [2.07, 7.82, 7.13], "O97": [3.14, 11.85, 3.64], "O101": [2.56, 4.42, 0.54], "O103": [4.6, 8.57, 6.7], "O107": [4.39, 3.2, 2.35], "O109": [0.33, 8.55, 5.27], "O111": [9.25, 6.61, 5.74], "Na113": [4.42, 5.49, 0.81]}}]}